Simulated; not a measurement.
{"formula": "LaF3", "space_group": "P6_3/mmc", "property": "refractive index and optical absorption", "method": {"name": "r²SCAN by independent particles, moved to HSE06's gap, without excitons, local fields, phonons or spin–orbit coupling", "program": "dft", "known_error": "In our tests on 54 crystals with direct gaps over 1.2 eV, it missed the refractive index measured below the gap by 3% on average, while Abbe numbers were about a quarter too high, and absorption near the edge was often only half the measured."}, "notes": ["r²SCAN misplaces the f levels of La, so the transitions from or to them are unreliable.", "The onsets rest on HSE06's gap, which is too narrow in such halides, and leave out excitons, which lower a real edge and so take back part of that error. In our tests on five, that gap lay from 1.5 eV under the measured edge of absorption to 0.3 above it.", "The remaining notes are on the crystal's structure and ground state.", "A real form can lie above another if it is made at high pressure or temperature. DFT can also misrank two forms, as r²SCAN puts rutile above anatase, and hcp Co above bcc.", "The gap of a halide in r²SCAN is typically 25 to 35% too narrow, by our tests."], "caution": "Some of these results are doubtful; see the notes after them.", "structure": {"cell": {"a": 4.159, "c": 7.341}, "sites": [["La", "2c", "1/3", "2/3", 0.25], ["F", "2b", 0, 0, 0.25], ["F", "4f", "1/3", "2/3", 0.58]], "relaxed_in": "r²SCAN", "starting_structure": "a calculated one from the Open Quantum Materials Database"}, "values": {"refractive_index_at_long_wavelengths": 1.59, "electronic_permittivity": 2.52, "refractive_index_at_589_nm": 1.59, "refractive_index_at_589_nm_by_polarisation": {"across c": 1.59, "along c": 1.6}, "birefringence_at_long_wavelengths": 0.006, "birefringence_at_589_nm": 0.007, "abbe_number": 100, "onset_of_direct_absorption_at_1_per_μm_eV": 9.62, "onset_above_band_gap_eV": 0.16, "onset_of_direct_absorption_at_10_per_μm_eV": 9.86, "direct_absorption_at_589_nm_per_μm": 0, "efficiency_of_an_ideal_solar_cell_0.5_μm_thick_by_direct_absorption_percent": 0.0}, "measured": ["Measured on LaF3 (P-3c1): refractive index 1.6 (single crystal, at 550 nm, birefringent).", "Measured on LaF3 (P-3c1): refractive index 1.615 (single crystal, at 442 nm, in the basal plane, 300 K).", "Measured on LaF3 (hexagonal, P-3c1): refractive index 1.599 (single crystal, at 589 nm, along c, 298 K).", "Measured on LaF3 (P-3c1): refractive index 1.615 (single crystal, at 442 nm, 300 K).", "Measured on LaF3 (P-3c1): refractive index 1.6 (single crystal, at 1064 nm, in the basal plane).", "Measured on LaF3 (tysonite, P-3c1): refractive index 1.6 (single crystal).", "Measured on LaF3 (hexagonal, P-3c1): refractive index 1.605 (single crystal, at 589 nm, in the basal plane, 298 K).", "Measured on LaF3 (hexagonal, P-3c1): refractive index 1.6022 (at 546.07 nm, along c)."], "ground_state": {"method": "r²SCAN", "program": "dft", "energy_above_hull_meV_per_atom": 19, "magnetic_order": "none"}, "notes_on_the_results": {"notes": ["Every transition is moved up by 2.63 eV, which makes the least direct gap 9.48 eV, as in HSE06. That is also its band gap, to within 0.02 eV.", "The transition across r²SCAN's least direct gap, at Γ, is weak: its Kane energy 2|p|²/m is 0.03 eV, as a mean over polarisations (0.05 across c and 0.00 along c). That is summed over the 6 transitions within about 0.03 eV of the lowest. The first transition at that point whose mean Kane energy is 1 eV or more lies 2.06 eV higher.", "Some polarisation reaches 1 per μm at 9.60 eV, and at 9.73 eV all of them do, a spread of 0.13 eV. By axis, it is first reached at 9.73 eV across c and 9.60 eV along c.", "Up to 16 eV, the mean ε₂, smoothed by 0.1 eV, has peaks of 1.6 at 10.1 eV, 4.0 at 12.5 eV and 4.6 at 13.3 eV.", "Spin–orbit coupling, which is left out, narrows the band gap by 0.09 eV, and may move the onsets by as much.", "The remaining notes are on the crystal's structure and ground state.", "The crystal's relaxation began in space group Cmcm with 8 atoms in the primitive cell, and ended within 0.03 Å of the higher symmetry of space group P6_3/mmc.", "The crystal lies 19 meV per atom above another structure of this formula, a measured one (COD 9017319) in space group P-3c1."]}, "run_times": {"this_property": ["HSE06 single point with band energies (8 atoms, 75 k-points, bands at 8 k-points): 42 s on 16 vCPUs (Intel Xeon).", "r²SCAN single point with independent-particle optics (8 atoms, 180 k-points, 90-point k-mesh for the optics, 84 bands, k·p interpolation between the k-points): 1.7 min on 4 vCPUs (Intel Xeon).", "r²SCAN single point with independent-particle optics (8 atoms, 180 k-points, 1 k-point for the optics, 43 empty bands): 15 s on 4 vCPUs (Intel Xeon).", "Together these used 19 vCPU-minutes."]}}